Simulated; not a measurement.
{"formula": "LaVSn3", "space_group": "P6_3/mmc", "property": "relaxed structure and formation energy", "method": {"name": "r²SCAN", "program": "dft", "known_error": "On magnetic metals in our tests, it missed measured formation enthalpies by 0.08 eV per atom and volumes by 2% on average. Its competing phases and elements may have used any of our builds. Put on one zero, their energies agreed within 0.13 meV per atom in nine of ten, but about one magnetic run in fifty ended in another state."}, "notes": ["A learned potential took the relaxation's first steps, and DFT finished it. No distortion of lower symmetry was looked for, except any that an order of spins or orbitals brings, so the crystal may be unstable against one.", "The values with spin–orbit coupling rest on a further run, with no atom moved and the spins started along c. All the others leave it out.", "The hull is built from a list of measured and predicted phases of these elements, in the same method. Most of those were relaxed by a learned potential and then loosely by DFT, which in a few left the potential's cell as it was.", "In our tests the cohesive energies of 22 transition metals missed by 0.4 eV per atom on average, and a compound carries its elements' errors in proportion.", "Our list of phases has no other structure of this formula, so none was compared.", "r²SCAN puts grey tin, the reference for Sn, about 0.1 eV per atom too far below white tin, the metal (against the real difference in Mehl et al., arXiv:2010.07168). So a metal's formation energy can be about 0.1 eV too high for each Sn atom, as our fit to measured intermetallics also finds, with a wide scatter. That changes its energy above the hull only where elemental Sn is a competing phase.", "r²SCAN can give a metal moments that are too large, or that the real one lacks, and can choose the wrong order."], "caution": "Some of these results are doubtful; see the notes after them.", "structure": {"cell": {"a": 6.883, "c": 6.096}, "sites": [["La", "2c", "1/3", "2/3", 0.25], ["V", "2a", 0, 0, 0], ["Sn", "6h", 0.8085, 0.617, 0.25]], "relaxed_in": "r²SCAN", "before_relaxation": {"source": "a guess, made by putting other elements into another crystal's structure, and relaxing or resizing it with learned potentials", "space_group": "P6_3/mmc", "cell": {"a": 6.852, "c": 6.004}, "sites": [["La", "2c", "1/3", "2/3", 0.25], ["V", "2a", 0, 0, 0], ["Sn", "6h", 0.811, 0.622, 0.25]]}}, "values": {"formation_energy_eV_per_atom": -0.467, "energy_above_hull_meV_per_atom": 33, "cohesive_energy_eV_per_atom": 4.14, "band_gap_eV": 0.0, "states_at_fermi_level_per_eV_per_atom": 0.06, "unenhanced_sommerfeld_coefficient_mJ_per_K2_per_mol_of_atoms": 0.15, "density_g_per_cm3": 7.25, "volume_Å3_per_atom": 25.01, "magnetic_order": "antiferromagnetic", "kind_of_order_is_decided_in_this_method": true, "net_moment_μB_per_formula_unit": 0.0, "formation_energy_with_spin_orbit_eV_per_atom": -0.468, "band_gap_with_spin_orbit_eV": 0.0, "states_at_fermi_level_with_spin_orbit_per_eV_per_atom": 0.06, "dimensions_of_bonding": 3, "is_polar": false, "nearest_neighbours_Å": {"V–Sn": 2.74, "La–Sn": 3.45}, "neighbours": {"La": "12 Sn (6 at 3.45 and 6 at 3.49 Å) [anticuboctahedron]", "V": "6 Sn at 2.74 Å and 2 V at 3.05 Å", "Sn": "2 V at 2.74 Å, 2 Sn at 2.93 Å and 4 La (2 at 3.45 and 2 at 3.49 Å)"}, "lowest_mixture_of_other_formulas": [{"formula": "La2Sn5", "space_group": "Cmmm", "share_of_atoms": 0.7, "formation_energy_eV_per_atom": -0.641, "structure_is_from": "the Materials Project"}, {"formula": "V2Sn", "space_group": "I4/mmm", "share_of_atoms": 0.3, "formation_energy_eV_per_atom": -0.17, "structure_is_from": "OQMD"}], "energy_above_that_mixture_meV_per_atom": 33}, "notes_on_the_results": {"notes": ["The states at the Fermi level are averaged over about 0.1 eV. Its bands overlap so little that this average may be what gives it most of them, so they and the Sommerfeld coefficient are only rough.", "The formation energy is relative to double hcp La, bcc V and grey Sn.", "The relaxed crystal is itself among the listed phases, one built by analogy with a form of LaVGe₃.", "It has no gap, as the valence and conduction bands overlap, by at least 0.18 eV.", "With spin–orbit coupling it has no gap, as the valence and conduction bands overlap by at least 0.16 eV. Without it there is none, as they overlap by at least 0.18 eV. The two overlaps come from different k-points, so a change in them needn't all be the coupling's."]}, "run_times": {"relaxation_and_ground_state": ["The learned potential PET-OMat, first guess at the structure, which DFT may not use (10 atoms): 10 s on 4 vCPUs (AMD EPYC).", "r²SCAN single point, 5 runs (10 atoms): from 7 s (252 k-points, light settings) to 16 s (252 k-points, spin-polarised, light settings) on 4 vCPUs (AMD EPYC), summing to 60 s.", "r²SCAN single point, 6 runs (spin-polarised): from 12 s (20 atoms, 126 k-points, light settings) to 27 s (20 atoms, 144 k-points, light settings) on 16 vCPUs (Intel Xeon), summing to 1.9 min.", "r²SCAN relaxation, 2 runs (10 atoms, 6×6×6 k-mesh, spin-polarised): 18 s (8 steps) and 18 s (6 steps) on 16 vCPUs.", "r²SCAN single point with band energies, 4 runs (10 atoms, 392 k-points, spin-polarised): from 21 s (bands at 9 k-points) to 33 s (bands at 423 k-points) on 16 vCPUs (Intel Xeon), summing to 1.9 min.", "r²SCAN single point with density of states (10 atoms, 5×5×5 k-mesh, 10×10×10 k-mesh for the density of states, spin-polarised): 14 s on 16 vCPUs (Intel Xeon).", "r²SCAN+SOC single point with density of states (10 atoms, 5×5×5 k-mesh, 10×10×10 k-mesh for the density of states): 53 s on 16 vCPUs (Intel Xeon).", "r²SCAN+SOC single point with band energies (10 atoms, 5×5×5 k-mesh, bands at 15 k-points): 35 s on 16 vCPUs (Intel Xeon).", "Together these used 1.7 vCPU-hours."]}}